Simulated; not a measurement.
{"material": "amorphous Be₀.₉Mg₀.₁O₁ on 4H-SiC", "family": "amorphous insulators on GaN and silicon carbide", "design": {"channel": "4H-SiC", "host": "Be", "guest": "Mg", "share": 0.1, "nitrogen": 0}, "what": "one cell of amorphous Be₀.₉Mg₀.₁O₁", "formula": "Be68Mg7O75", "method": "Quenched from the melt with the learned potential PET-MAD, which also gave the vibrations, and relaxed with its cell in r²SCAN (our DFT code). The gap with vibrations is from one snapshot, so its difference from the gap at rest is noisy. A gap is at Γ. It passes over one filled level for every 20 anions, and up to as many empty ones that are spread over fewer than ten atoms. The optical permittivity is from r²SCAN in VASP.", "check_against_measurements": {"summary": "Barriers for holes were compared with 18 photoemission values from three groups, mostly of simple oxides on GaN. A change of insulator within one group's values was 0.63 eV off, against 1.03 eV for predicting no change, but among the metal oxides alone it was hardly better than predicting no change. Barriers for electrons failed the same check (1.6 eV off, no better than no change), and oxynitrides, the interface's own dipole and the other properties are unchecked.", "properties": {"barrier for holes": {"bar": "missed, with an error in a change of 0.63 eV, where 0.5 was allowed and predicting no change gives 1.03", "least_change_taken_as_resolved": "0.65 eV"}}, "failed": {"barrier for electrons": "an error in a change of 1.63 eV, against a bar of 0.50 and 1.60 for predicting no change"}}, "known_limit": "Against 12 measured cases on GaN and SiC, ten of this method's conduction edges were within about 0.8 eV, as often high as low. MgO's was about 3 eV too low, and that of an oxide of Al and Ti 1.5 eV too high. So a change in the barrier for electrons between insulators was no better than predicting none.", "caveats": ["By our own rule, a cell is partly crystallised if its cations' strongest Bragg peak is over half a perfect crystal's. Glassy ones have 0.15 to 0.4 of it, and some lie between.", "The hybrid's gaps of these glasses can miss those of real films by about 2 eV either way. Silica's is 9.9 eV against a measured 8.9 (Afanas'ev and Stesmans, 2000), and MgO's barriers on GaN are 2.3 eV for holes and 0.1 for electrons, against a measured 1.2 and 2.8 (Supardan and colleagues, 2019)."], "quench_ps": 15.0, "partly_crystallised": false, "density_g_cm3": 2.41, "optical_permittivity_zz": 2.639, "gap_ev": {"r2scan": 5.224, "hse06": 6.343, "dielectric_dependent_pbe0": 8.363, "dielectric_dependent_pbe0_with_vibrations": 8.016}, "cations": {"Be": {"anions_around": 3.529, "median_bond_angstrom": 1.589}, "Mg": {"anions_around": 5.0, "median_bond_angstrom": 2.058}}, "largest_force_left_ev_angstrom": 0.034, "structure_from_learned_potential": {"lattice_angstrom": [[11.114, 0.0, 0.0], [0.0, 11.114, 0.0], [0.0, 0.0, 11.114]], "sites_fractional": [["O", 0.9164, 0.8435, 0.1717], ["O", 0.0601, 0.8187, 0.9596], ["Be", 0.5865, 0.6294, 0.8224], ["O", 0.9114, 0.8884, 0.5711], ["Be", 0.3278, 0.9528, 0.6352], ["O", 0.163, 0.7556, 0.5079], ["O", 0.061, 0.4441, 0.2615], ["O", 0.5924, 0.5749, 0.1595], ["O", 0.4295, 0.509, 0.9912], ["O", 0.9882, 0.3879, 0.0138], ["Be", 0.8344, 0.4668, 0.5595], ["Be", 0.2507, 0.5315, 0.736], ["O", 0.1415, 0.2088, 0.6684], ["Mg", 0.0604, 0.681, 0.8513], ["O", 0.6349, 0.1224, 0.9074], ["Be", 0.2536, 0.7214, 0.4054], ["Be", 0.4195, 0.6164, 0.5493], ["Be", 0.7138, 0.7767, 0.9401], ["Be", 0.2145, 0.7211, 0.1731], ["O", 0.0563, 0.7816, 0.7058], ["Be", 0.0999, 0.1451, 0.2154], ["Be", 0.0838, 0.2751, 0.0058], ["Be", 0.9086, 0.4637, 0.7427], ["Be", 0.7975, 0.5755, 0.9048], ["O", 0.2986, 0.05, 0.7368], ["O", 0.7722, 0.6485, 0.2492], ["Be", 0.7114, 0.0586, 0.4538], ["Be", 0.6774, 0.6275, 0.5109], ["Be", 0.9385, 0.5213, 0.014], ["Be", 0.167, 0.8916, 0.4505], ["O", 0.0765, 0.9447, 0.3512], ["O", 0.7854, 0.5068, 0.0305], ["O", 0.1732, 0.429, 0.6841], ["O", 0.3493, 0.6193, 0.4318], ["Be", 0.4626, 0.3253, 0.5171], ["Be", 0.7217, 0.3849, 0.9953], ["Be", 0.0167, 0.9304, 0.217], ["O", 0.2761, 0.7125, 0.0521], ["O", 0.3479, 0.2991, 0.5855], ["Be", 0.2768, 0.1893, 0.1199], ["Be", 0.9233, 0.297, 0.9036], ["Be", 0.7172, 0.0079, 0.9374], ["Be", 0.5319, 0.8565, 0.8643], ["O", 0.9702, 0.3263, 0.7664], ["O", 0.8184, 0.2028, 0.1439], ["O", 0.7431, 0.2031, 0.6958], ["Mg", 0.5674, 0.8091, 0.4389], ["O", 0.5508, 0.659, 0.5407], ["Be", 0.8505, 0.7142, 0.1525], ["Be", 0.639, 0.7081, 0.1939], ["O", 0.7014, 0.9847, 0.1795], ["Be", 0.2102, 0.3118, 0.5865], ["O", 0.2049, 0.567, 0.8628], ["Be", 0.0795, 0.4539, 0.5821], ["Be", 0.7266, 0.5298, 0.1779], ["O", 0.0117, 0.0549, 0.1502], ["Be", 0.2032, 0.94, 0.2623], ["Be", 0.8282, 0.6424, 0.3778], ["Be", 0.1866, 0.4094, 0.1803], ["O", 0.5685, 0.4932, 0.8026], ["O", 0.4487, 0.0642, 0.3516], ["O", 0.4044, 0.3245, 0.8282], ["O", 0.989, 0.1773, 0.96], ["O", 0.3914, 0.2289, 0.1933], ["Be", 0.0089, 0.1596, 0.6797], ["O", 0.7674, 0.4044, 0.2479], ["O", 0.7721, 0.4534, 0.6843], ["Be", 0.6391, 0.425, 0.7049], ["O", 0.9363, 0.1572, 0.5598], ["O", 0.299, 0.8297, 0.7232], ["Be", 0.3076, 0.2545, 0.8991], ["Be", 0.6178, 0.1949, 0.6292], ["Mg", 0.0375, 0.0003, 0.9326], ["Be", 0.2911, 0.5459, 0.3327], ["Be", 0.798, 0.9074, 0.11], ["Be", 0.4629, 0.4419, 0.8758], ["Be", 0.9032, 0.2103, 0.419], ["Be", 0.721, 0.2095, 0.833], ["O", 0.6285, 0.1913, 0.2506], ["O", 0.8423, 0.9986, 0.996], ["O", 0.032, 0.0285, 0.7445], ["O", 0.3522, 0.6014, 0.6732], ["Be", 0.4279, 0.3003, 0.6967], ["O", 0.4929, 0.7321, 0.8209], ["Mg", 0.9344, 0.3359, 0.1855], ["Be", 0.5353, 0.0647, 0.823], ["O", 0.7132, 0.6676, 0.8578], ["O", 0.3417, 0.16, 0.9916], ["O", 0.2484, 0.9486, 0.9575], ["O", 0.1775, 0.3163, 0.8964], ["Be", 0.8321, 0.2435, 0.6005], ["Be", 0.9052, 0.114, 0.0668], ["O", 0.0137, 0.2278, 0.326], ["Be", 0.7828, 0.8545, 0.5371], ["Be", 0.7619, 0.4065, 0.3851], ["O", 0.1271, 0.3721, 0.4847], ["O", 0.1926, 0.644, 0.2871], ["O", 0.663, 0.8915, 0.8853], ["Mg", 0.9595, 0.0124, 0.4569], ["O", 0.6109, 0.1441, 0.4924], ["O", 0.7374, 0.773, 0.0738], ["O", 0.2101, 0.4857, 0.068], ["O", 0.8191, 0.0924, 0.3737], ["Be", 0.1143, 0.3203, 0.7638], ["Be", 0.1751, 0.0681, 0.6813], ["O", 0.1523, 0.2614, 0.1326], ["O", 0.9666, 0.641, 0.0931], ["Be", 0.5512, 0.0196, 0.5709], ["O", 0.4504, 0.9666, 0.8799], ["O", 0.9626, 0.5213, 0.608], ["O", 0.1855, 0.9635, 0.5732], ["Be", 0.3122, 0.9473, 0.8297], ["Be", 0.3858, 0.9637, 0.4156], ["O", 0.4385, 0.9332, 0.5413], ["O", 0.1457, 0.8451, 0.1638], ["Be", 0.3907, 0.327, 0.2892], ["Be", 0.0565, 0.5819, 0.2968], ["O", 0.9279, 0.5566, 0.8599], ["Be", 0.5318, 0.4833, 0.0816], ["Be", 0.0783, 0.3473, 0.3627], ["Be", 0.5698, 0.934, 0.1926], ["O", 0.9663, 0.6358, 0.3827], ["Be", 0.0137, 0.776, 0.0839], ["O", 0.7822, 0.307, 0.9044], ["Be", 0.3723, 0.0144, 0.0027], ["Be", 0.1716, 0.454, 0.943], ["O", 0.5556, 0.3314, 0.6324], ["Mg", 0.5271, 0.1839, 0.0804], ["Be", 0.1794, 0.8148, 0.6396], ["Be", 0.701, 0.2912, 0.1847], ["O", 0.6086, 0.3524, 0.0711], ["O", 0.5672, 0.8107, 0.2625], ["O", 0.5402, 0.0923, 0.6911], ["O", 0.7652, 0.7319, 0.4811], ["O", 0.8285, 0.3241, 0.4779], ["Mg", 0.9927, 0.7021, 0.5442], ["Be", 0.7458, 0.1073, 0.2346], ["O", 0.6741, 0.9392, 0.519], ["O", 0.4861, 0.3155, 0.387], ["Be", 0.3021, 0.5795, 0.0131], ["O", 0.4603, 0.0092, 0.1233], ["Be", 0.3863, 0.0846, 0.2303], ["Be", 0.1984, 0.8332, 0.0163], ["O", 0.2886, 0.874, 0.3631], ["O", 0.2939, 0.4224, 0.2789], ["Be", 0.3803, 0.7188, 0.7441], ["Be", 0.5421, 0.1813, 0.366], ["O", 0.2375, 0.0713, 0.2177], ["O", 0.751, 0.5236, 0.4558], ["Be", 0.9938, 0.9061, 0.6838]]}, "structure_after_r2scan": {"lattice_angstrom": [[11.138, 0.022, 0.159], [0.022, 11.019, -0.102], [0.159, -0.102, 11.136]], "sites_fractional": [["O", 0.9153, 0.8436, 0.1714], ["O", 0.0663, 0.8159, 0.9611], ["Be", 0.5851, 0.6278, 0.8243], ["O", 0.9068, 0.8874, 0.5765], ["Be", 0.3216, 0.9552, 0.637], ["O", 0.1628, 0.7541, 0.5089], ["O", 0.0618, 0.4459, 0.2649], ["O", 0.59, 0.5749, 0.1614], ["O", 0.4327, 0.5011, 0.9921], ["O", 0.9872, 0.3859, 0.015], ["Be", 0.8385, 0.468, 0.5583], ["Be", 0.2516, 0.5289, 0.7319], ["O", 0.142, 0.2063, 0.6643], ["Mg", 0.0591, 0.6788, 0.8493], ["O", 0.6357, 0.1206, 0.9021], ["Be", 0.2559, 0.7228, 0.4057], ["Be", 0.4191, 0.6164, 0.5454], ["Be", 0.7109, 0.7741, 0.9442], ["Be", 0.2177, 0.7233, 0.1763], ["O", 0.0534, 0.7832, 0.7076], ["Be", 0.0991, 0.1446, 0.2143], ["Be", 0.0866, 0.2748, 0.0049], ["Be", 0.9111, 0.458, 0.7411], ["Be", 0.7953, 0.571, 0.904], ["O", 0.2895, 0.0514, 0.743], ["O", 0.7704, 0.6488, 0.2501], ["Be", 0.7082, 0.0618, 0.4574], ["Be", 0.6747, 0.6333, 0.5094], ["Be", 0.9362, 0.5188, 0.0111], ["Be", 0.1654, 0.8919, 0.4529], ["O", 0.0745, 0.9442, 0.3548], ["O", 0.7835, 0.5044, 0.0299], ["O", 0.1766, 0.4249, 0.6799], ["O", 0.3525, 0.6211, 0.428], ["Be", 0.4624, 0.3303, 0.519], ["Be", 0.7244, 0.3799, 0.9962], ["Be", 0.0174, 0.9287, 0.2173], ["O", 0.2844, 0.7113, 0.0567], ["O", 0.3537, 0.2795, 0.5854], ["Be", 0.2783, 0.1907, 0.12], ["Be", 0.9266, 0.2917, 0.9054], ["Be", 0.7176, 0.0068, 0.9376], ["Be", 0.5332, 0.8575, 0.8614], ["O", 0.9734, 0.3178, 0.7652], ["O", 0.8204, 0.2031, 0.1466], ["O", 0.7385, 0.2023, 0.6904], ["Mg", 0.571, 0.8142, 0.4418], ["O", 0.5479, 0.6634, 0.5407], ["Be", 0.8485, 0.7133, 0.1515], ["Be", 0.6363, 0.7088, 0.1963], ["O", 0.7, 0.9853, 0.1825], ["Be", 0.2179, 0.3027, 0.5826], ["O", 0.201, 0.5667, 0.8567], ["Be", 0.0865, 0.4483, 0.5785], ["Be", 0.7238, 0.5296, 0.1791], ["O", 0.0127, 0.0528, 0.1497], ["Be", 0.2019, 0.9409, 0.2655], ["Be", 0.8271, 0.6496, 0.377], ["Be", 0.1875, 0.411, 0.1779], ["O", 0.5703, 0.4907, 0.8025], ["O", 0.4468, 0.0654, 0.3492], ["O", 0.4104, 0.3129, 0.824], ["O", 0.9937, 0.1744, 0.9615], ["O", 0.3918, 0.2277, 0.1935], ["Be", 0.0055, 0.1705, 0.6824], ["O", 0.765, 0.4068, 0.2501], ["O", 0.7775, 0.4474, 0.684], ["Be", 0.6406, 0.4273, 0.6994], ["O", 0.937, 0.1624, 0.5602], ["O", 0.2984, 0.8293, 0.7218], ["Be", 0.3095, 0.2497, 0.8967], ["Be", 0.6183, 0.2096, 0.6222], ["Mg", 0.0411, 0.9973, 0.9323], ["Be", 0.2947, 0.5483, 0.3289], ["Be", 0.7973, 0.9074, 0.1107], ["Be", 0.465, 0.4328, 0.8721], ["Be", 0.9035, 0.2105, 0.4178], ["Be", 0.722, 0.2078, 0.8286], ["O", 0.6282, 0.1934, 0.2531], ["O", 0.8415, 0.9973, 0.9964], ["O", 0.0266, 0.0318, 0.7458], ["O", 0.3522, 0.6002, 0.6694], ["Be", 0.4342, 0.2567, 0.6955], ["O", 0.4921, 0.7318, 0.8188], ["Mg", 0.9352, 0.3384, 0.1879], ["Be", 0.5298, 0.0761, 0.8219], ["O", 0.7112, 0.6642, 0.8609], ["O", 0.3425, 0.1588, 0.9921], ["O", 0.2538, 0.9445, 0.9605], ["O", 0.1804, 0.3155, 0.8935], ["Be", 0.8315, 0.2493, 0.5997], ["Be", 0.907, 0.1123, 0.0681], ["O", 0.0137, 0.2276, 0.324], ["Be", 0.7779, 0.8601, 0.5424], ["Be", 0.7595, 0.4099, 0.3873], ["O", 0.1378, 0.3659, 0.4798], ["O", 0.1942, 0.6456, 0.2889], ["O", 0.6621, 0.8887, 0.8909], ["Mg", 0.9559, 0.0119, 0.4623], ["O", 0.6037, 0.1474, 0.4908], ["O", 0.7365, 0.7722, 0.0763], ["O", 0.2102, 0.4865, 0.0653], ["O", 0.8177, 0.0919, 0.377], ["Be", 0.1198, 0.3178, 0.7616], ["Be", 0.1675, 0.0671, 0.6851], ["O", 0.1533, 0.262, 0.1311], ["O", 0.9635, 0.6396, 0.0877], ["Be", 0.5413, 0.0344, 0.572], ["O", 0.4523, 0.9698, 0.8704], ["O", 0.9682, 0.517, 0.6044], ["O", 0.184, 0.962, 0.5765], ["Be", 0.312, 0.9465, 0.8298], ["Be", 0.3836, 0.9672, 0.4165], ["O", 0.4341, 0.9441, 0.5431], ["O", 0.1465, 0.8451, 0.1659], ["Be", 0.3909, 0.3297, 0.2879], ["Be", 0.059, 0.5844, 0.3023], ["O", 0.9267, 0.5515, 0.8574], ["Be", 0.5335, 0.4804, 0.0826], ["Be", 0.0816, 0.3455, 0.3614], ["Be", 0.5679, 0.9348, 0.1942], ["O", 0.9645, 0.6442, 0.3831], ["Be", 0.012, 0.7728, 0.0815], ["O", 0.786, 0.3007, 0.9035], ["Be", 0.3743, 0.0135, 0.0024], ["Be", 0.1769, 0.4563, 0.9391], ["O", 0.5608, 0.3417, 0.6207], ["Mg", 0.5302, 0.1821, 0.0824], ["Be", 0.1781, 0.8146, 0.6408], ["Be", 0.7017, 0.2919, 0.1872], ["O", 0.6113, 0.3493, 0.0734], ["O", 0.5637, 0.8131, 0.2656], ["O", 0.5197, 0.1237, 0.6929], ["O", 0.7556, 0.7422, 0.4749], ["O", 0.8277, 0.3259, 0.4753], ["Mg", 0.9945, 0.7018, 0.5469], ["Be", 0.7452, 0.108, 0.2373], ["O", 0.6703, 0.9482, 0.532], ["O", 0.4818, 0.322, 0.3863], ["Be", 0.3115, 0.5762, 0.0238], ["O", 0.4618, 0.0069, 0.1204], ["Be", 0.3843, 0.084, 0.2298], ["Be", 0.2024, 0.8302, 0.0191], ["O", 0.2877, 0.8758, 0.3645], ["O", 0.2958, 0.4256, 0.2711], ["Be", 0.3806, 0.7178, 0.7424], ["Be", 0.537, 0.1852, 0.3649], ["O", 0.2365, 0.0716, 0.22], ["O", 0.7544, 0.5288, 0.4603], ["Be", 0.9891, 0.9078, 0.6868]]}, "run_times": ["r²SCAN and HSE06 on the channel's crystal in our DFT code (8 atoms): 8 s on 16 vCPUs (Intel Xeon).", "melt, quench and vibrations of the glass with PET-MAD, 6 runs (150 atoms): 2,165 to 2,335 s each on 4 vCPUs (Intel Xeon).", "r²SCAN relaxation of the glass in our DFT code, 6 runs (150 atoms): 106 to 310 s each on 16 vCPUs (AMD EPYC, Intel Xeon).", "levels of the glass in our DFT code, once with HSE06 and twice with dielectric-dependent PBE0, 6 runs (150 atoms): 158 to 509 s each on 16 vCPUs (AMD EPYC, Intel Xeon).", "melt and quench of the insulator on the channel with PET-MAD, 10 runs (320 atoms): 1,686 to 2,667 s each on 16 vCPUs (AMD EPYC).", "r²SCAN relaxation of the stack in our DFT code, 10 runs (416 atoms): 156 to 467 s each on 16 vCPUs (AMD EPYC, Intel Xeon)."]}